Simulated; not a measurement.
{"formula": "NiPd4Pt", "space_group": "P2/m", "property": "band gap", "method": {"name": "HSE06, without phonons or spin–orbit coupling", "program": "dft", "known_error": "In our tests HSE06 closed several narrow gaps, of up to 0.3 eV, and an optical one of 0.75 eV. A zero can also be false where the real crystal has a lower symmetry."}, "notes": ["The remaining notes are on the crystal's structure and ground state.", "r²SCAN can give a metal moments that are too large, or that the real one lacks, and can choose the wrong order."], "values": {"band_gap_eV": 0.0}, "structure": {"cell": {"a": 4.739, "b": 2.751, "c": 6.659, "beta": 90.49}, "sites": [["Ni", "1a", 0, 0, 0], ["Pd", "2m", 0.3318, 0, 0.6692], ["Pd", "2n", 0.1611, 0.5, 0.3235], ["Pt", "1e", 0.5, 0.5, 0]], "relaxed_in": "r²SCAN", "starting_structure": "a calculated one from the Alexandria database"}, "ground_state": {"method": "r²SCAN", "program": "dft", "energy_above_hull_meV_per_atom": 26, "band_gap_eV": 0.0, "band_gap_with_spin_orbit_eV": 0.0, "magnetic_order": "ferromagnetic"}, "notes_on_the_results": {"notes": ["Neither spin has a gap at the Fermi level in HSE06."]}, "run_times": {"this_property": ["HSE06 single point with band energies (6 atoms, 200 k-points, bands at 14 k-points, spin-polarised): 52 s on 16 vCPUs (AMD EPYC).", "HSE06 single point (6 atoms, 200 k-points, spin-polarised): 47 s on 16 vCPUs (AMD EPYC).", "Together these used 26 vCPU-minutes."]}}